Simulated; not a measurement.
{"formula": "Cs2CuCl4", "space_group": "Pnma", "property": "lattice thermal conductivity", "of": {"temperature_K": 300}, "method": {"name": "the phonons' Boltzmann equation with three-phonon, four-phonon and isotope scattering but none by spins, and wave-like tunnelling between branches, on forces from r²SCAN+rVV10", "program": "The DFT code, phono3py 4.13 and FourPhonon 1.3, with our own scripts for the force constants", "known_error": "In our tests near 300 K, some in PBEsol, crystals that were too anharmonic for this method or had imaginary modes came out at 0.3 to 4 times the measured value."}, "notes": ["An element's sites are numbered in the order in which the structure lists them.", "Wavevectors q are in the reciprocal axes of the conventional cell.", "The remaining notes are on the crystal's structure and ground state.", "A real form can lie above another if it is made at high pressure or temperature. DFT can also misrank two forms, as r²SCAN puts rutile above anatase, and hcp Co above bcc.", "Without a U, the gap in r²SCAN+rVV10 of a compound with moments on an open d shell can be several times too narrow.", "r²SCAN+rVV10 can choose the wrong magnetic order, or give one to a crystal that really has none."], "caution": "Some of these results are doubtful; see the notes after them.", "structure": {"cell": {"a": 9.673, "b": 7.49, "c": 12.2}, "sites": [["Cs", "4c", 0.0091, 0.25, 0.1702], ["Cs", "4c", 0.1323, 0.25, 0.6059], ["Cu", "4c", 0.2308, 0.25, 0.9189], ["Cl", "4c", 0.0031, 0.25, 0.8787], ["Cl", "4c", 0.3491, 0.25, 0.077], ["Cl", "8d", 0.2067, 0.0167, 0.357]], "relaxed_in": "r²SCAN+rVV10", "starting_structure": "a measured one from the Crystallography Open Database"}, "values": {"conductivity_W_per_m_K": null}, "ground_state": {"method": "r²SCAN+rVV10", "program": "dft", "energy_above_hull_meV_per_atom": 14, "magnetic_order": "ferrimagnetic", "kind_of_order_is_decided_in_this_method": false}, "notes_on_the_results": {"notes": ["The conductivity isn't settled, since at 300 K the calculated widths of its phonons are on average 15.3% of their frequencies, counting none as over 100%, and we trust this perturbation theory only up to 8%. Without four-phonon scattering, whose calculated rates are unsure once they are so high, the mean width would be 8.0%. The fitted force constants give no imaginary phonon.", "The solution itself came to 0.24 W/(m K), as a mean over directions. That and the figures below may be far off, and count as no values. In our tests, crystals that were too anharmonic mostly came out at 0.4 to 0.9 times their measured conductivities, but CuI at 4 times. The force constants were fitted to the forces in 50 randomly displaced supercells, with Born charges found by perturbation theory with PBEsol+U, on the crystal as relaxed in that, with a U of 7 eV on Cu.", "By direction, the solution came to 0.24 W/(m K) along a, 0.26 along b and 0.23 along c.", "The forces are those of the ferrimagnetic state that was calculated, at 0 K. Its spins then have less symmetry than the crystal, so the fit averages the force constants over their domains, and misses the harmonic forces by 0.3%. Heat that the spins carry is left out, and so is their scattering of phonons. That scattering would lower the lattice's part, above all where the spins are disordered. In our test at 300 K, MnF₂, MnO and MnTe, and NiO and Fe₂O₃ with a U, came out at 0.7 to 1.4 times their measured conductivities, but Cr₂O₃ at 3.4 times.", "The heat capacity is 1.26 MJ/(m³ K). In displacements as large as classical thermal motion's, the cubic forces are 30% of the harmonic ones. The strongest bonds set that figure, which says little of a loosely held atom. Over all the modes, most of which carry little heat, the phonons' widths are on average 15.3% of their frequencies, and would be 8.0% without four-phonon scattering. Four-phonon collisions make 33% of the scattering of those that carry the heat.", "Half of the heat is carried by phonons below 23 cm⁻¹, and nine tenths below 127, in a spectrum that reaches 327 and whose widest gap runs from 151 to 242. Half is carried by free paths of over 2.5 nm, in modes that hold 0.81% of the heat capacity. Half is carried by phonons that are faster than 1.3 km/s, and half by those that live longer than 1.9 ps. These medians follow whichever modes still carry the heat, so more scattering can raise them.", "By frequency, in steps of 50 cm⁻¹ from zero, the shares of the heat are 76, 12, 5, 0, 0, 1 and 6%. By branch, counted from the lowest at each wavevector, the first 6 carry 13, 20, 22, 7, 2 and 1%, and the other 78 together 36%.", "These are the 8 modes with the largest shares of the heat on this mesh of 175 wavevectors, each with its number of equivalent wavevectors, its frequency, speed and lifetime, and their joint share: branch 3 at q = (0, 0, 1/5), ×2, 16 cm⁻¹, 2.9 km/s, 9.9 ps, 6.3%; branch 3 at q = (1/5, 0, 0), ×2, 20 cm⁻¹, 2.8 km/s, 5.7 ps, 4.6%; branch 4 at q = (1/5, 0, 1/5), ×4, 25 cm⁻¹, 2.6 km/s, 3.5 ps, 3.9%; branch 2 at q = (1/5, 0, 0), ×2, 10 cm⁻¹, 1.4 km/s, 14 ps, 2.9%; branch 3 at q = (1/5, 1/7, 0), ×4, 23 cm⁻¹, 2.3 km/s, 3.0 ps, 2.6%; branch 2 at q = (1/5, 0, 1/5), ×4, 13 cm⁻¹, 1.5 km/s, 6.4 ps, 2.4%; branch 2 at q = (0, 0, 1/5), ×2, 8 cm⁻¹, 1.4 km/s, 16 ps, 2.4%; branch 3 at q = (0, 1/7, 0), ×2, 18 cm⁻¹, 2.6 km/s, 3.5 ps, 2.3%. The modes nearest Γ also stand for the longer waves that the mesh misses, so their shares, and those of the lowest frequencies, depend on the mesh. The four-phonon rates are sampled at random, so the lifetime and share of a mode that is scattered mostly that way can be far off.", "It would be 27% higher without four-phonon scattering, 1% higher with one isotope of each element, and the same by relaxation times. Tunnelling between modes gives 57% of it, or 0.14 W/(m K), which is left out of the shares of the heat above. Our own correction for the longest sound waves, which phono3py's mesh samples poorly, gives 7% of the conductivity. In grains of 100 nm, whose walls scatter every phonon, it is 0.24 W/(m K), or 100% as much. That includes 0.14 W/(m K) of tunnelling, which was calculated again with the walls' scattering added to the modes' widths. Of the heat in those grains, tunnelling aside, half is carried below 24 cm⁻¹ and nine tenths below 134, and the lowest three branches carry 52%. With tunnelling, the conductivity within such a grain is 0.23 W/(m K) along a, 0.25 along b and 0.22 along c. Tunnelling isn't calculated again for the mean values without four-phonon scattering and with one isotope of each element, but is held at 0.14 W/(m K).", "By the fitted force constants, the lowest optical mode at Γ is 27 cm⁻¹, moving the atoms mostly along b, with 70% of its kinetic energy on Cs (69% on Cs2) and 22% on Cl (12% on Cl3); and the lowest mode of the waves that double the cell, at q = (0, 0, 1/2), is 13 cm⁻¹, moving the atoms mostly along b, with 57% of its kinetic energy on Cs (30% on Cs2 and 26% on Cs1), 30% on Cl (16% on Cl3) and 13% on Cu. Under 40 cm⁻¹ the fit can be off by tens of cm⁻¹, and can hide a weak instability. A mode can be low because its atoms are heavy, so these shares needn't show which atom is held most loosely.", "At 300 K its phonons are strongly damped. Heat then also shifts their frequencies, which is left out, and can change the value by a third or more.", "A separate calculation of its harmonic spectrum, by frozen waves, found no imaginary mode at its own wavevectors.", "The remaining notes are on the crystal's structure and ground state.", "The crystal lies 14 meV per atom above another structure of this formula, one built by analogy in space group Cmce.", "The magnetic order is undecided, since the lowest states are too close to rank with confidence.", "The gap depends on the order: in r²SCAN+rVV10 and on the same k-points, another state, with opposed spins and no net moment, has a gap that is 0.16 eV wider."]}, "run_times": {"this_property": ["Drawing of randomly displaced supercells: 2 s on 4 vCPUs (Intel Xeon).", "r²SCAN+rVV10 single point, 54 runs (spin-polarised): from 27 s (140 atoms, 1 k-point) to 3.0 min (140 atoms, 2×2×2 k-mesh) on 16 vCPUs (AMD EPYC), summing to 56 min.", "PBEsol+U single point, 2 runs (28 atoms, 12 k-points, spin-polarised): 40 to 48 s each on 4 vCPUs (AMD EPYC).", "PBEsol+U single point, 2 runs (28 atoms, spin-polarised): 48 s (54 k-points) and 50 s (64 k-points) on 16 vCPUs (AMD EPYC).", "PBEsol+U search for the lowest filling of the orbitals (28 atoms, 4 k-points, spin-polarised, light settings): 57 s on 4 vCPUs (AMD EPYC).", "PBEsol+U relaxation (28 atoms, 24 k-points, spin-polarised, 5 steps): 46 s on 16 vCPUs (AMD EPYC).", "PBEsol+U single point with band energies, 2 runs (28 atoms, 54 k-points, spin-polarised): 64 s (bands at 10 k-points) and 2.3 min (bands at 74 k-points) on 16 vCPUs (AMD EPYC).", "PBEsol+U DFPT permittivity and Born charges with their ground state (28 atoms, 36 k-points, further k-points of its own for the field's response, spin-polarised): 8.6 min on 16 vCPUs (AMD EPYC).", "phono3py and FourPhonon, phonon Boltzmann transport with three-phonon scattering and randomly sampled four-phonon processes, after a fit of force constants to given forces (28 atoms, 175 three-phonon q-points): 4.9 min on 16 vCPUs (AMD EPYC).", "Together these used 20 vCPU-hours."]}}